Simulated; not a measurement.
{"material": "amorphous SiO₂/largely crystalline HfO₂ with an oxide layer of 75% Sc and 25% In", "family": "dipole layers between amorphous silica and largely crystalline hafnia", "design": {"dopant": "Sc", "codopant": "In", "share": 25}, "added_cations_1e14_per_cm2": {"In": 1.81, "Sc": 5.44}, "method": "Learned potentials made this structure. NEP89 quenched the two films, and PET-MAD relaxed them, and then, with every mass set to 25 u, melted the middle of the stack at 5000 K, held it at 3200 K for 4.5 ps, cooled it to 1400 K in 9 ps and then to 100 K, and relaxed it. r²SCAN at 500 eV (PAW, Γ point, dipole correction) then relaxed it for up to 12 steps, towards 0.12 eV/Å. Atoms tagged 0 stayed where the potentials put them, and those tagged 2 moved as one body. The undoped stacks' and crystalline oxides' values were calculated beforehand in the DFT code, with the same PAW files. A threshold shift is the vacuum step of a blank, which is the same stack with a layer of HfO₂, less this stack's.", "check_against_measurements": "This method missed its check: for six elements, differences between mean shifts were 0.32 V off, where 0.25 was allowed and predicting no change gives 0.44. That supports a large change's direction, and not its size. The other quantities are unchecked. No measured shift was compared for In. Measured with Sc alone, in other stacks: −0.05 V for a whole film of its oxide, with fixed charge taken out (Adachi et al., ECS Transactions 11(4), 157, 2007).", "limits": "There is no silicon channel, gate metal or fixed charge, and the layer was put at the interface by hand. The potentials have no explicit long-range electrostatics. PET-MAD's energies favour large dipoles more than r²SCAN's do, so it probably exaggerates differences between layers. The slab's free faces can set its gap. The melt's height is fixed by an assumed volume for each oxide, which the added thickness mostly repeats.", "note": "This is one small glass. Its step scatters from glass to glass by 0.6 to 1.2 V, depending on the layer, so only the mean of many is a prediction. A state's shares are as the DFT code divides it among the atoms, and another division would give other shares.", "zero_of_the_shifts": "The blank only adds HfO₂ to HfO₂, which should shift nothing, yet its vacuum step lies 0.26 ± 0.05 V from that of the stack with no layer, for an unknown cause. So the zero of these shifts is unsure by about that much, and those from the blank were mostly more negative than the measured ones. This layer's mean shift is negative from the blank and positive from the stack with no layer, so the calculation doesn't show which way it moves a threshold.", "threshold_shift_of_all_cells_V": {"mean": -0.006, "standard_error": 0.071, "cells": 124, "mean_from_the_stack_with_no_layer": 0.261}, "r2SCAN": {"vacuum_step_hafnia_less_silica_eV": -0.482, "slab_gap_eV": 3.204, "highest_filled_state_shares": {"O": 0.95, "Si": 0.0, "Hf": 0.05, "In": 0.0, "Sc": 0.0}, "lowest_empty_state_shares": {"O": 0.46, "Si": 0.01, "Hf": 0.05, "In": 0.41, "Sc": 0.06}, "threshold_shift_V": -1.34, "largest_force_left_eV_per_angstrom": 0.103, "dopants": {"In": {"effective_coordination_number": 3.89, "oxygen_bond_angstrom": 2.063, "share_of_its_oxygens_on_Si": 0.43, "share_of_its_oxygens_on_Hf": 0.29}, "Sc": {"effective_coordination_number": 4.92, "oxygen_bond_angstrom": 2.071, "share_of_its_oxygens_on_Si": 0.19, "share_of_its_oxygens_on_Hf": 0.77}}, "Si_O_Si_bridges": 44, "oxygens_on_one_Si": 8, "O_O_bonds": 0}, "structure_from_the_learned_potentials": {"cell_angstrom": [10.5, 10.5, 29.0], "elements": "O O Si O O O O O O Si Si Si Si O O Si O Si O O O Si Si O O Si O O Si O O O O Si O Si Si O O Si O O O O O O O O Si O O O Si O O O O Si Si Si Si O Si Si O O O O O Si O O Hf O O Hf O Hf Hf O O O Hf Hf O O Hf O Hf O Hf O O O Hf O Hf O O O O O Hf O O O O O O O O O O O O O O O O Hf O O Hf Hf O O O Hf O O Hf Hf O O O Hf O O Hf Hf O Hf Hf Hf O O O In O O In O Sc Sc O Sc O O O O Sc O Sc Sc", "tags": "11001001010010001110111011101010100111100110100101100101011000010011101021212121212121112222221211111221222211121111211111121122221122221221212211111111111111111111", "positions_angstrom": [[9.9, 1.915, 12.755], [4.338, 8.625, 9.934], [0.344, 5.976, 6.311], [9.718, 9.804, 5.5], [3.996, 4.617, 12.868], [4.152, 6.838, 7.998], [7.251, 0.693, 5.384], [8.146, 5.354, 12.17], [0.529, 8.757, 7.618], [6.854, 9.961, 11.456], [0.458, 9.596, 8.99], [3.5, 6.407, 6.571], [4.372, 5.369, 11.493], [6.832, 5.11, 6.861], [0.654, 3.058, 8.042], [5.507, 4.121, 6.729], [6.825, 10.306, 9.881], [9.056, 8.395, 11.113], [7.915, 5.312, 9.328], [6.113, 8.684, 8.003], [0.735, 2.516, 10.546], [4.199, 3.175, 9.462], [7.466, 5.896, 10.774], [4.323, 5.068, 6.114], [9.97, 7.608, 12.121], [1.907, 9.665, 11.787], [3.206, 3.338, 15.083], [5.189, 3.599, 8.237], [1.277, 2.067, 9.104], [5.562, 2.706, 5.857], [5.95, 8.691, 11.97], [8.28, 10.356, 7.587], [5.88, 5.65, 10.985], [6.818, 10.139, 8.27], [4.544, 0.043, 5.467], [0.825, 2.103, 12.11], [3.253, 3.295, 13.483], [4.12, 9.908, 15.207], [9.638, 9.077, 9.759], [5.759, 1.071, 6.021], [3.595, 9.379, 7.618], [3.859, 6.903, 11.858], [2.905, 2.256, 9.036], [9.48, 6.137, 7.24], [1.745, 3.178, 12.903], [8.721, 3.647, 7.591], [3.735, 7.748, 5.609], [1.585, 9.322, 10.226], [0.486, 8.895, 5.984], [6.552, 3.211, 12.542], [7.827, 7.461, 10.603], [1.92, 6.02, 6.788], [4.563, 8.34, 8.422], [5.083, 2.289, 10.497], [1.916, 9.595, 5.539], [3.686, 4.519, 10.274], [0.292, 7.362, 5.414], [4.478, 8.339, 11.464], [5.49, 2.119, 12.056], [8.717, 0.44, 6.116], [3.476, 9.358, 5.99], [0.119, 4.393, 5.832], [10.071, 3.192, 6.826], [7.859, 5.485, 13.778], [9.642, 1.796, 6.114], [0.574, 0.648, 8.614], [3.53, 9.456, 12.154], [1.614, 0.693, 12.109], [6.328, 0.728, 12.293], [8.234, 5.179, 7.728], [8.352, 9.65, 11.931], [5.866, 0.78, 7.617], [6.681, 5.938, 22.09], [3.079, 5.659, 19.976], [4.932, 7.051, 21.799], [5.46, 6.109, 15.977], [6.68, 4.565, 23.562], [4.901, 5.091, 19.346], [1.433, 3.274, 23.19], [7.733, 8.322, 19.225], [3.183, 4.565, 23.56], [7.956, 2.664, 18.44], [8.432, 8.524, 23.186], [3.779, 3.277, 16.969], [1.434, 9.779, 21.603], [0.845, 5.6, 17.717], [8.456, 4.253, 19.487], [1.439, 0.367, 17.633], [3.181, 5.938, 22.087], [3.181, 9.815, 23.562], [10.182, 0.691, 22.086], [10.182, 4.567, 23.562], [3.182, 2.124, 23.616], [6.682, 7.374, 23.614], [1.455, 9.825, 19.516], [1.433, 4.529, 21.606], [9.877, 5.369, 16.099], [3.544, 5.31, 17.32], [5.556, 6.547, 18.025], [3.04, 0.568, 19.968], [3.781, 7.01, 15.377], [8.43, 4.529, 21.607], [8.432, 3.274, 23.189], [10.095, 5.783, 19.977], [10.182, 2.126, 23.614], [3.181, 7.374, 23.612], [4.932, 1.803, 21.799], [10.182, 7.377, 23.614], [1.782, 8.756, 15.723], [4.544, 9.55, 18.39], [6.498, 8.038, 16.121], [8.43, 9.779, 21.602], [5.781, 4.077, 16.442], [1.947, 3.111, 18.112], [6.715, 0.62, 19.994], [10.2, 8.9, 18.956], [8.431, 7.054, 21.798], [2.208, 8.386, 18.168], [9.912, 3.302, 16.573], [3.25, 10.04, 16.935], [8.508, 5.331, 17.725], [6.784, 5.386, 19.993], [0.09, 2.035, 17.987], [6.681, 0.688, 22.089], [4.118, 1.324, 17.278], [1.453, 8.774, 13.059], [10.181, 9.817, 23.555], [1.433, 8.524, 23.186], [4.931, 9.776, 21.605], [1.433, 1.806, 21.799], [8.423, 10.302, 19.22], [1.355, 4.626, 19.4], [4.933, 4.527, 21.604], [6.683, 2.124, 23.615], [6.682, 9.815, 23.561], [4.932, 8.522, 23.188], [7.045, 10.244, 17.611], [8.432, 1.805, 21.798], [3.181, 0.688, 22.09], [2.167, 6.802, 16.723], [1.431, 7.054, 21.797], [6.136, 8.466, 18.056], [10.181, 5.939, 22.09], [4.933, 3.273, 23.188], [4.753, 3.203, 18.913], [1.006, 6.186, 15.153], [10.307, 0.688, 19.885], [8.127, 2.33, 13.458], [9.397, 0.447, 17.418], [10.304, 3.302, 19.546], [7.67, 9.958, 15.68], [6.378, 5.914, 14.208], [3.178, 8.591, 14.225], [0.046, 9.352, 16.776], [9.864, 7.444, 16.794], [9.304, 7.134, 18.669], [4.151, 2.042, 12.958], [8.947, 6.463, 14.499], [7.472, 1.473, 15.221], [8.333, 4.149, 14.676], [10.407, 7.835, 14.038], [9.513, 9.414, 14.988], [7.628, 3.058, 16.51], [4.866, 1.068, 19.236]]}, "structure_after_r2SCAN": {"cell_angstrom": [10.5, 10.5, 29.0], "elements": "O O Si O O O O O O Si Si Si Si O O Si O Si O O O Si Si O O Si O O Si O O O O Si O Si Si O O Si O O O O O O O O Si O O O Si O O O O Si Si Si Si O Si Si O O O O O Si O O Hf O O Hf O Hf Hf O O O Hf Hf O O Hf O Hf O Hf O O O Hf O Hf O O O O O Hf O O O O O O O O O O O O O O O O Hf O O Hf Hf O O O Hf O O Hf Hf O O O Hf O O Hf Hf O Hf Hf Hf O O O In O O In O Sc Sc O Sc O O O O Sc O Sc Sc", "tags": "11001001010010001110111011101010100111100110100101100101011000010011101021212121212121112222221211111221222211121111211111121122221122221221212211111111111111111111", "positions_angstrom": [[10.01, 1.979, 12.833], [4.364, 8.677, 9.918], [0.344, 5.976, 6.311], [9.718, 9.804, 5.5], [4.082, 4.68, 12.867], [4.152, 6.838, 7.998], [7.251, 0.693, 5.384], [8.166, 5.445, 12.154], [0.529, 8.757, 7.618], [6.831, 9.949, 11.451], [0.458, 9.596, 8.99], [3.5, 6.407, 6.571], [4.391, 5.4, 11.462], [6.832, 5.11, 6.861], [0.654, 3.058, 8.042], [5.507, 4.121, 6.729], [6.832, 10.307, 9.878], [9.058, 8.426, 11.101], [7.929, 5.328, 9.322], [6.113, 8.684, 8.003], [0.652, 2.592, 10.506], [4.198, 3.152, 9.458], [7.473, 5.944, 10.752], [4.323, 5.068, 6.114], [10.0, 7.661, 12.09], [1.921, 9.741, 11.714], [3.19, 3.402, 15.035], [5.189, 3.599, 8.237], [1.26, 2.074, 9.11], [5.562, 2.706, 5.857], [5.935, 8.672, 11.978], [8.28, 10.356, 7.587], [5.885, 5.721, 10.94], [6.818, 10.139, 8.27], [4.544, 0.043, 5.467], [0.87, 2.188, 12.058], [3.306, 3.366, 13.445], [4.372, 10.203, 15.165], [9.626, 9.137, 9.757], [5.759, 1.071, 6.021], [3.595, 9.379, 7.618], [3.807, 6.912, 11.749], [2.885, 2.258, 9.043], [9.48, 6.137, 7.24], [1.834, 3.263, 12.782], [8.721, 3.647, 7.591], [3.735, 7.748, 5.609], [1.601, 9.3, 10.183], [0.486, 8.895, 5.984], [6.608, 3.219, 12.346], [7.832, 7.507, 10.557], [1.92, 6.02, 6.788], [4.563, 8.34, 8.422], [5.061, 2.215, 10.453], [1.916, 9.595, 5.539], [3.715, 4.495, 10.28], [0.292, 7.362, 5.414], [4.469, 8.338, 11.438], [5.513, 2.11, 12.005], [8.717, 0.44, 6.116], [3.476, 9.358, 5.99], [0.119, 4.393, 5.832], [10.071, 3.192, 6.826], [7.877, 5.659, 13.758], [9.642, 1.796, 6.114], [0.574, 0.648, 8.614], [3.548, 9.517, 12.074], [1.696, 0.799, 11.93], [6.283, 0.698, 12.291], [8.234, 5.179, 7.728], [8.331, 9.657, 11.933], [5.866, 0.78, 7.617], [6.854, 6.298, 21.968], [3.238, 6.007, 19.833], [5.105, 7.412, 21.677], [5.429, 6.381, 15.881], [6.853, 4.925, 23.44], [5.065, 5.396, 19.297], [1.607, 3.634, 23.068], [7.967, 8.573, 19.115], [3.356, 4.926, 23.438], [7.821, 3.197, 18.345], [8.606, 8.885, 23.064], [3.905, 3.596, 16.876], [1.608, 10.14, 21.481], [0.972, 5.91, 17.612], [8.576, 4.673, 19.344], [1.622, 0.718, 17.515], [3.354, 6.298, 21.965], [3.355, 10.175, 23.44], [10.355, 1.052, 21.964], [10.355, 4.928, 23.44], [3.355, 2.484, 23.494], [6.855, 7.734, 23.492], [1.638, 10.16, 19.39], [1.607, 4.889, 21.484], [10.024, 5.591, 16.032], [3.617, 5.644, 17.018], [5.647, 6.802, 17.902], [3.212, 0.905, 19.836], [3.813, 7.381, 15.216], [8.603, 4.89, 21.485], [8.606, 3.634, 23.067], [10.306, 6.186, 19.869], [10.355, 2.486, 23.492], [3.354, 7.734, 23.49], [5.105, 2.163, 21.677], [10.355, 7.737, 23.492], [1.922, 9.21, 15.655], [4.818, 9.875, 18.286], [6.53, 8.259, 16.003], [8.604, 10.139, 21.48], [5.834, 4.325, 16.305], [2.12, 3.472, 18.06], [6.913, 0.95, 19.849], [10.373, 9.323, 18.74], [8.605, 7.414, 21.676], [2.438, 8.724, 18.106], [10.004, 3.606, 16.525], [3.473, 10.373, 16.88], [8.699, 5.81, 17.613], [6.938, 5.791, 19.892], [0.318, 2.371, 17.947], [6.855, 1.049, 21.967], [4.324, 1.652, 17.203], [1.446, 8.974, 13.039], [10.354, 10.178, 23.433], [1.606, 8.885, 23.064], [5.105, 10.136, 21.483], [1.607, 2.166, 21.677], [8.602, 10.594, 19.081], [1.501, 4.978, 19.321], [5.106, 4.887, 21.482], [6.856, 2.484, 23.493], [6.856, 10.176, 23.439], [5.106, 8.882, 23.066], [7.339, 10.376, 17.429], [8.605, 2.165, 21.676], [3.355, 1.049, 21.968], [2.178, 7.199, 16.57], [1.605, 7.414, 21.675], [6.341, 8.692, 17.984], [10.354, 6.3, 21.968], [5.106, 3.633, 23.066], [4.846, 3.538, 18.844], [1.093, 6.453, 14.995], [10.49, 1.056, 19.771], [8.197, 2.516, 13.362], [9.534, 0.942, 17.34], [10.398, 3.69, 19.418], [7.519, 10.094, 15.388], [6.394, 6.117, 14.122], [3.26, 8.99, 14.182], [0.116, 9.841, 16.562], [10.283, 7.831, 16.616], [9.618, 7.499, 18.493], [4.205, 2.104, 12.952], [8.958, 6.633, 14.503], [7.464, 1.645, 15.087], [8.332, 4.294, 14.59], [10.408, 8.024, 14.016], [9.48, 9.669, 14.873], [7.66, 3.225, 16.388], [5.054, 1.411, 19.151]]}, "run_times": ["melt and quench of 2 cells with the learned potential PET-MAD, 64 runs (164 atoms): 2,433 to 5,319 s each on 4 vCPUs (AMD EPYC, Intel Xeon).", "r²SCAN relaxation, 126 runs (164 atoms): 102 to 1,076 s each on 16 vCPUs (AMD EPYC, Intel Xeon).", "HSE06 single point, 4 runs (164 atoms): 652 to 1,494 s each on 16 vCPUs (AMD EPYC, Intel Xeon)."]}